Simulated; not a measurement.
{"formula": "K2ZrTeS2", "space_group": "Cmcm", "property": "refractive index and optical absorption", "method": {"name": "r²SCAN+rVV10 by independent particles, moved to HSE06's gap, without excitons, local fields, phonons or spin–orbit coupling", "program": "dft", "known_error": "In our tests on 54 crystals with direct gaps over 1.2 eV, it missed the refractive index measured below the gap by 3% on average, while Abbe numbers were about a quarter too high, and absorption near the edge was often only half the measured."}, "notes": ["If p, d or f levels of Te form a band edge, spin–orbit coupling mixes them, which can brighten a weak or forbidden transition, though not one that parity forbids, and can shrink the spread between polarisations.", "The onsets share the error of HSE06's gap. In our tests on 150 semiconductors to which it gave 1 to 4 eV, HSE06 missed the measured gap by 0.3 eV on average, and was up to about 1 eV too narrow in ionic ones.", "Coordinates of k are in the reciprocal axes of the conventional cell.", "The remaining notes are on the crystal's structure and ground state.", "The gap in r²SCAN+rVV10 is typically 20 to 30% too narrow, by our tests."], "caution": "Some of these results are doubtful; see the notes after them.", "values": {"refractive_index_at_long_wavelengths": 2.31, "electronic_permittivity": 5.36, "refractive_index_at_589_nm": 2.58, "refractive_index_at_589_nm_by_polarisation": {"along a": 2.38, "along b": 2.72, "along c": 2.64}, "birefringence_at_long_wavelengths": 0.227, "birefringence_at_589_nm": 0.333, "abbe_number": null, "onset_of_direct_absorption_at_1_per_μm_eV": 2.36, "onset_above_band_gap_eV": 0.67, "onset_of_direct_absorption_at_10_per_μm_eV": 2.65, "direct_absorption_at_589_nm_per_μm": 0.43, "efficiency_of_an_ideal_solar_cell_0.5_μm_thick_by_direct_absorption_percent": 15.2}, "structure": {"cell": {"a": 11.686, "b": 9.233, "c": 6.815}, "sites": [["K", "8g", 0.1705, 0.1876, 0.25], ["Zr", "4c", 0, 0.5749, 0.25], ["Te", "4c", 0, 0.8671, 0.25], ["S", "8e", 0.3525, 0, 0]], "relaxed_in": "r²SCAN+rVV10", "starting_structure": "a guess, made by putting other elements into another crystal's structure, and relaxing or resizing it with learned potentials"}, "ground_state": {"method": "r²SCAN+rVV10", "program": "dft", "energy_above_hull_meV_per_atom": 0, "magnetic_order": "none"}, "notes_on_the_results": {"notes": ["Every transition is moved up by 0.43 eV, which makes the least direct gap 1.68 eV, as in HSE06. That is also its band gap.", "The transition across r²SCAN+rVV10's least direct gap, at the zone-boundary point k = (1, 0, 0), is weak: its Kane energy 2|p|²/m is 0.05 eV, as a mean over polarisations (0.00 along a, 0.00 along b and 0.16 along c). The first transition at that point whose mean Kane energy is 1 eV or more lies 0.93 eV higher.", "Direct absorption that is under 1 per μm, but can still matter in a thick piece, begins at the least direct gap of 1.68 eV.", "Some polarisation reaches 1 per μm at 1.88 eV, and at 2.58 eV all of them do, a spread of 0.70 eV. By axis, it is first reached at 2.32 eV along a, 2.44 eV along b and 1.88 eV along c. In between, the strongest absorption falls back to 0.79 per μm, at 2.30 eV.", "Up to 9 eV, the mean ε₂, smoothed by 0.1 eV, has 5 peaks, of which the lowest in energy and the most prominent are 2.8 at 2.7 eV, 8.1 at 3.8 eV, 4.3 at 4.8 eV and 6.4 at 6.8 eV.", "Light of 589 nm lies above the direct gap, so the index there is the real part of a complex one, which we haven't tested and which can change fast with the wavelength. The mean index rises by 0.3716 from 656 to 486 nm, for an Abbe number of 4.3, which doesn't count, since the crystal absorbs at or near those wavelengths.", "Sunlight (AM1.5G) offers 22.9 mA/cm² above the band gap of 1.68 eV, of which a film 500 nm thick on a mirror, with no reflection at its front, absorbs 12.0. With only the radiative loss of a perfect absorber with that gap, a film's efficiency would be 15.2%."]}, "run_times": {"this_property": ["HSE06 single point with band energies (12 atoms, 36 k-points, bands at 2 k-points): 14 s on 16 vCPUs (AMD EPYC).", "r²SCAN+rVV10 single point with independent-particle optics (12 atoms, 48 k-points, 12-point k-mesh for the optics, 133 bands, k·p interpolation between the k-points): 77 s on 4 vCPUs (Intel Xeon).", "r²SCAN+rVV10 single point with independent-particle optics (12 atoms, 48 k-points, 1 k-point for the optics, 30 empty bands): 18 s on 4 vCPUs (AMD EPYC).", "Together these used 10 vCPU-minutes."]}}